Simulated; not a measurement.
{"formula": "La12Co5Ru", "space_group": "C2/m", "property": "magnetic ground state among collinear orders", "method": {"name": "r²SCAN+rVV10", "program": "dft", "known_error": "On metals of V to Ni other than oxides and halides in our tests, it told rightly whether a magnet has a net moment or is an antiferromagnet in 82 of 96, made strong magnets' net moments 14% too large on average, and gave moments to 13 of 22 that have no magnetic order. Its competing phases and elements may have used any of our builds. Put on one zero, their energies agreed within 0.13 meV per atom in nine of ten, but about one magnetic run in fifty ended in another state."}, "notes": ["r²SCAN puts the magnetic metals Cr, Fe and Co too low in energy beside many of their compounds, so one that has been made can seem unstable, most of all where that element is among its competing phases."], "caution": "Some of these results are doubtful; see the notes after them.", "values": {"magnetic_order": "none", "kind_of_order_is_decided_in_this_method": true, "net_moment_μB_per_formula_unit": 0.0, "list_of_orders": [{"order": "parallel spins", "energy_meV_per_magnetic_atom": -2.8}, {"order": "no moments", "energy_meV_per_magnetic_atom": 0}]}, "structure": {"cell": {"a": 7.095, "b": 12.231, "c": 12.638, "beta": 100.67}, "sites": [["La", "4i", 0.1227, 0, 0.3826], ["La", "4i", 0.2965, 0, 0.8857], ["La", "8j", 0.1287, 0.3305, 0.3821], ["La", "8j", 0.2044, 0.1662, 0.1137], ["Co", "2a", 0, 0, 0], ["Co", "4g", 0, 0.3337, 0], ["Co", "4h", 0, 0.1668, 0.5], ["Ru", "2d", 0, 0.5, 0.5]], "relaxed_in": "r²SCAN+rVV10", "starting_structure": "a calculated one from the Alexandria database"}, "ground_state": {"method": "r²SCAN+rVV10", "program": "dft", "energy_above_hull_meV_per_atom": 125}, "notes_on_the_results": {"notes": ["By their coarse meshes of k-points, the list's energies can be several meV off.", "No state is clearly lower than this one, of those found from 11 collinear starts. The list's distances and energies, per magnetic atom, are from rougher runs with fewer k-points, on the structure relaxed from parallel spins. With the two compared states relaxed and with the full k-points, the lowest of them lies 0.9 meV per magnetic atom below this state, which is too little to count. The atoms that count as magnetic here are 2/5 of the Co."]}}